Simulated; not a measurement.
{"formula": "Sr3B6O11F2", "space_group": "P2_1", "property": "point defect", "of": {"defect": "Si on B's site", "site": ["B", "2a", 0.1044, 0.8607, 0.9369]}, "method": {"name": "r²SCAN supercell at one k-point, searched from several starting structures in PBEsol, corrected for its size, and set against HSE06's band edges", "program": "VASP 6.6.1, with our DFT code for the band edges and the permittivity, and pydefect 0.10.1 for the correction"}, "notes": ["The remaining notes are on the crystal's structure and ground state.", "The gap in r²SCAN is typically 20 to 30% too narrow, by our tests."], "caution": "Some of these results are doubtful; see the notes after them.", "structure": {"cell": {"a": 6.386, "b": 8.251, "c": 9.391, "beta": 101.55}, "sites": [["Sr", "2a", 0.0192, 0, 0.2369], ["Sr", "2a", 0.4354, 0.6391, 0.4683], ["Sr", "2a", 0.4536, 0.1555, 0.9474], ["B", "2a", 0.0094, 0.3154, 0.4439], ["B", "2a", 0.0698, 0.6382, 0.1436], ["B", "2a", 0.1044, 0.8607, 0.9369], ["B", "2a", 0.1078, 0.0988, 0.6272], ["B", "2a", 0.27, 0.3782, 0.2101], ["B", "2a", 0.3289, 0.8543, 0.7334], ["O", "2a", 0.0135, 0.1935, 0.7277], ["O", "2a", 0.0518, 0.4772, 0.4487], ["O", "2a", 0.0779, 0.0367, 0.9571], ["O", "2a", 0.0881, 0.292, 0.1628], ["O", "2a", 0.136, 0.7843, 0.079], ["O", "2a", 0.1622, 0.2111, 0.5148], ["O", "2a", 0.1809, 0.7518, 0.6281], ["O", "2a", 0.2726, 0.5435, 0.2003], ["O", "2a", 0.2959, 0.8265, 0.8785], ["O", "2a", 0.3075, 0.0237, 0.692], ["O", "2a", 0.4518, 0.295, 0.2727], ["F", "2a", 0.3357, 0.4404, 0.9021], ["F", "2a", 0.3722, 0.9209, 0.3884]], "relaxed_in": "r²SCAN", "starting_structure": "a measured one from the Crystallography Open Database"}, "values": {"host_band_gap_eV": 7.24, "stable_charges": [1, -1], "transition_levels": [{"charges": "+1/-1", "above_valence_band_eV": 5.08, "below_conduction_band_eV": 2.16}], "formation_energy_with_fermi_level_at_valence_band_top_eV": {"+1": -3.23, "0": 2.54, "-1": 6.94}, "formation_energy_with_fermi_level_in_mid_gap_eV": 0.39, "growth_for_these_energies": {"favours_the_defect": "most", "chemical_potentials_from_elements_at_0_K_eV": {"Si": -0.58, "B": -0.16}, "in_equilibrium_with": ["solid SrF₂ from the Materials Project", "solid SrB₄O₇ from the Materials Project", "solid B₆O from the Materials Project", "solid Sr₃Si₂B₆O₁₆ (structure by analogy)"]}}, "ground_state": {"method": "r²SCAN", "program": "our DFT code", "energy_above_hull_meV_per_atom": 0, "magnetic_order": "none"}, "notes_on_the_results": {"notes": ["Charges from +1 to −1 were calculated, in a supercell of 88 atoms whose images lie 10.2 Å apart. There, at one mean-value k-point, away from Γ, VASP relaxed eleven defect structures with PBEsol, and then, with r²SCAN, the best at each charge that the defect held. A relaxation stops, often at its first step in the second functional, once it is predicted to gain under 4 meV more in the first or 8 meV in the second, and that gain is counted. One that runs out of steps may have up to 50 meV left. The size correction (after Kumagai and Oba) uses a static permittivity of 7.3 to 8.6 by axis. Of three sites it is on the one that is lowest at a charge of +1, by 0.59 and 0.95 eV in PBEsol. Its other charges were started only there, and on another site its levels may differ. Of the six sites that B has, only three were calculated.", "Aligned by the mean electrostatic potential, HSE06's valence-band top lies 0.88 eV below r²SCAN's, and its conduction-band bottom 0.27 eV above r²SCAN's, whose gap is 6.10 eV with the supercell's settings. Unless it is said below, a deep level stays put while those edges move, so its depth changes by that edge's shift.", "The level (+1/−1) takes more than one electron at once (negative U), and there the charge 0 lies 0.68 eV higher.", "At a charge of +1, it has 4 O at 1.59 to 1.64 Å, where B had 4 O at 1.45 to 1.50 Å. At a charge of −1, it has 4 O at 1.62 Å, where B had 4 O at 1.45 to 1.50 Å.", "F₂ and O₂ are taken as no richer than at 1000 K and 1 bar, and all else is at 0 K. With the Fermi level less than 3.23 eV above the valence-band top, or less than 0.30 eV below the conduction-band bottom, its energy is below zero, so it would form until it had pushed the Fermi level back.", "Only the nearest neighbours are listed, so longer bonds may be left out. HSE06 often makes so wide a gap too narrow, by a few tenths of an eV or, in the widest, by over 2 eV, so levels may lie further from one edge or both than is given, and one just inside the true gap may be missed. The edges' error also passes into the formation energies of charged states, and of those with a shallow or localised carrier."], "on_the_method": {"known_error": "Twenty donors' levels were 0.15 eV from measured ones on average, but the seven deeper than 0.1 eV were 0.4 off and the worst 1.4; formation energies were 0.5 eV off for Schottky and Frenkel pairs, nearly all in halides, and a like calculation of neutral oxygen vacancies was 0.8 eV off."}}, "run_times": {"this_property": ["Our DFT code, r²SCAN single point (44 atoms, 24 k-points): 37 s on 4 vCPUs (Intel Xeon 6975P-C).", "Our DFT code, HSE06 single point (44 atoms, 12 k-points): 64 s on 16 vCPUs (AMD EPYC).", "Our DFT code, r²SCAN single point with band energies (44 atoms, 36 k-points, bands at 4 k-points): 10 s on 16 vCPUs (AMD EPYC).", "Our DFT code, r²SCAN DFPT Γ-point phonons, permittivity and Born charges with their ground state (44 atoms, 24 k-points, further k-points of its own for the field's response): 3.6 min on 16 vCPUs (AMD EPYC).", "pydefect, finite-size charge corrections, 10 runs: 2 to 3 s each on 4 vCPUs, summing to 23 s.", "Its runs, timed or not, include those on the perfect crystal, and any on an element, but not those behind its hull of competing phases."]}}